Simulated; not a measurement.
{"formula": "C18H7F5", "space_group": "C2/c", "property": "electric field gradients and quadrupole couplings", "method": {"name": "r²SCAN+rVV10", "program": "dft", "known_error": "In our tests on 74 crystals, 83 quadrupole couplings of various elements lay typically 10% from the measured ones, and within 25% four times in five, though small ones can be far off."}, "notes": ["The gradients are for atoms at rest. Vzz is the tensor's principal value of largest size. A coupling is the size of eQVzz/h, for the isotope's tabulated quadrupole moment Q (Stone, IAEA, INDC(NDS)-0833, 2021). A site's number counts its element's sites in the structure's order.", "Our tests had no ²H. Where water or a CH₃, NH₃ or NH₄ group turns, a measured coupling is an average, and can be far smaller."], "caution": "The crystal's structure or ground state is in some doubt; see the notes after the results.", "values": {"sites": {"C1": {"Vzz_1e21_V_per_m2": -2.46, "asymmetry": 0.17}, "C2": {"Vzz_1e21_V_per_m2": -1.55, "asymmetry": 0.56}, "C3": {"Vzz_1e21_V_per_m2": -0.62, "asymmetry": 0.61}, "C4": {"Vzz_1e21_V_per_m2": 4.16, "asymmetry": 0.53}, "C5": {"Vzz_1e21_V_per_m2": 3.49, "asymmetry": 0.01}, "C6": {"Vzz_1e21_V_per_m2": 2.34, "asymmetry": 0.61}, "C7": {"Vzz_1e21_V_per_m2": 2.65, "asymmetry": 0.49}, "C8": {"Vzz_1e21_V_per_m2": 1.67, "asymmetry": 0.27}, "C9": {"Vzz_1e21_V_per_m2": 3.91, "asymmetry": 0.64}, "C10": {"Vzz_1e21_V_per_m2": 4.37, "asymmetry": 0.35}, "C11": {"Vzz_1e21_V_per_m2": 2.62, "asymmetry": 0.03}, "C12": {"Vzz_1e21_V_per_m2": 3.68, "asymmetry": 0.05}, "H1": {"Vzz_1e21_V_per_m2": 2.81, "asymmetry": 0.07, "Vzz_axis": "along b (towards a neighbouring C)", "isotope": "2H", "quadrupole_coupling_size_MHz": 0.194, "highest_NQR_line_MHz": 0.149}, "H2": {"Vzz_1e21_V_per_m2": 2.81, "asymmetry": 0.06, "Vzz_axis": "towards a neighbouring C", "isotope": "2H", "quadrupole_coupling_size_MHz": 0.194, "highest_NQR_line_MHz": 0.148}, "H3": {"Vzz_1e21_V_per_m2": 2.97, "asymmetry": 0.07, "Vzz_axis": "towards a neighbouring C", "isotope": "2H", "quadrupole_coupling_size_MHz": 0.205, "highest_NQR_line_MHz": 0.158}, "H4": {"Vzz_1e21_V_per_m2": 2.85, "asymmetry": 0.08, "Vzz_axis": "towards a neighbouring C", "isotope": "2H", "quadrupole_coupling_size_MHz": 0.197, "highest_NQR_line_MHz": 0.152}, "F1": {"Vzz_1e21_V_per_m2": 28.8, "asymmetry": 0.15}, "F2": {"Vzz_1e21_V_per_m2": 28.6, "asymmetry": 0.16}, "F3": {"Vzz_1e21_V_per_m2": 29.1, "asymmetry": 0.11}}}, "structure": {"cell": {"a": 6.843, "b": 30.453, "c": 6.656, "beta": 102.69}, "sites": [["C", "4e", 0, 0.0022, 0.25], ["C", "4e", 0, 0.0421, 0.25], ["C", "4e", 0, 0.0881, 0.25], ["C", "4e", 0, 0.1803, 0.25], ["C", "4e", 0, 0.7856, 0.25], ["C", "4e", 0, 0.9563, 0.25], ["C", "8f", 0.111, 0.1143, 0.7864], ["C", "8f", 0.172, 0.0705, 0.8059], ["C", "8f", 0.1772, 0.1122, 0.3147], ["C", "8f", 0.178, 0.1576, 0.3144], ["C", "8f", 0.1878, 0.1949, 0.8155], ["C", "8f", 0.2368, 0.1505, 0.8308], ["H", "4e", 0, 0.7499, 0.25], ["H", "8f", 0.1055, 0.3571, 0.1144], ["H", "8f", 0.176, 0.441, 0.1427], ["H", "8f", 0.1873, 0.2825, 0.1403], ["F", "4e", 0, 0.224, 0.25], ["F", "8f", 0.1492, 0.4087, 0.6232], ["F", "8f", 0.1513, 0.3201, 0.6254]], "relaxed_in": "r²SCAN+rVV10", "starting_structure": "a measured one from the Crystallography Open Database"}, "ground_state": {"method": "r²SCAN+rVV10", "program": "dft", "energy_above_hull_meV_per_atom": 405, "magnetic_order": "none"}, "notes_on_the_results": {"notes": ["The remaining notes are on the crystal's structure and ground state.", "Its volume ends 5% smaller than in the measured structure from which it began. The calculation leaves out thermal and zero-point expansion.", "In our tests on crystals of molecules, so narrow a gap in r²SCAN+rVV10 was typically 25 to 40% narrower than HSE06's, which may itself be too narrow."]}, "run_times": {"this_property": ["r²SCAN+rVV10 single point with electric field gradients (60 atoms, 60 k-points): 25 s on 16 vCPUs (Intel Xeon)."]}}